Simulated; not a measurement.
{"formula": "YAgSn3", "space_group": "Pbcm", "property": "Mössbauer parameters", "of": {"nucleus": "119Sn"}, "method": {"name": "r²SCAN", "program": "dft", "known_error": "In our tests its isomer shifts missed 27 measured ones by 0.12 mm/s on average, and its splittings were typically a quarter off, and too large for tin(II)."}, "notes": ["The parameters are for atoms at rest. Velocities are for the γ ray of 23.87 keV. The splitting has the sign of eQVzz, for the excited level's tabulated quadrupole moment Q of −132 mb (Stone, IAEA, INDC(NDS)-0833, 2021). A site's number counts its element's sites in the structure's order.", "The isomer shift is against CaSnO₃ or SnO₂, from the density at the nucleus by a straight line that is fitted to the measured shifts of 27 sites. How well it ranks similar crystals hasn't been tested.", "Spin–orbit coupling is left out, which can move the gradients at and beside Sn. In our tests it moved some heavy elements' by next to nothing, and Bi's in Bi₂Se₃ by over half.", "The remaining notes are on the crystal's structure and ground state.", "r²SCAN puts grey tin, the reference for Sn, about 0.1 eV per atom too far below white tin, the metal (against the real difference in Mehl et al., arXiv:2010.07168). So a metal's formation energy can be about 0.1 eV too high for each Sn atom, as our fit to measured intermetallics also finds, with a wide scatter. That changes its energy above the hull only where elemental Sn is a competing phase."], "structure": {"cell": {"a": 12.9, "b": 6.195, "c": 6.14}, "sites": [["Y", "4d", 0.1913, 0.0085, 0.25], ["Ag", "4c", 0.39, 0.25, 0], ["Sn", "4c", 0.9994, 0.25, 0], ["Sn", "4d", 0.2453, 0.5125, 0.25], ["Sn", "4d", 0.4258, 0.8496, 0.25]], "relaxed_in": "r²SCAN", "starting_structure": "a calculated one from the Alexandria database"}, "values": {"sites": {"Sn1": {"isomer_shift_mm_per_s": 2.17, "quadrupole_splitting_mm_per_s": 1.12, "Vzz_1e21_V_per_m2": -13.5, "asymmetry": 0.05, "Vzz_axis": "along a"}, "Sn2": {"isomer_shift_mm_per_s": 2.23, "quadrupole_splitting_mm_per_s": -1.89, "Vzz_1e21_V_per_m2": 22.7, "asymmetry": 0.15, "Vzz_axis": "along a"}, "Sn3": {"isomer_shift_mm_per_s": 2.51, "quadrupole_splitting_mm_per_s": 1.4, "Vzz_1e21_V_per_m2": -16.8, "asymmetry": 0.01, "Vzz_axis": "towards a neighbouring Y"}}, "mean_isomer_shift_mm_per_s": 2.31}, "ground_state": {"method": "r²SCAN", "program": "dft", "energy_above_hull_meV_per_atom": 82, "magnetic_order": "none"}, "notes_on_the_results": {"notes": ["By Löwdin's projections, Sn1's valence shell holds 1.44 s and 2.66 p electrons, of which the p orbital along the axis of Vzz holds 1.03 electrons, and the two across it 0.81 each on average; Sn2's valence shell holds 1.50 s and 2.85 p electrons, of which the p orbital along the axis of Vzz holds 0.78 electrons, and the two across it 1.03 each on average; Sn3's valence shell holds 1.63 s and 2.64 p electrons, of which the p orbital along the axis of Vzz holds 1.04 electrons, and the two across it 0.80 each on average. These counts move charge from anions to cations, so they compare only between sites with like neighbours, and to about 0.03 electron. In our tests such counts followed large changes of a gradient, but not always those of about 10%. In a few test crystals an s electron was worth about +3.6 mm/s of shift, and a p electron −0.4."]}, "run_times": {"this_property": ["r²SCAN single point with electric field gradients, 2 runs (20 atoms): 27 s (180 k-points) and 38 s (384 k-points) on 16 vCPUs (Intel Xeon).", "r²SCAN single point (20 atoms, 180 k-points): 38 s on 16 vCPUs (Intel Xeon).", "Together these used 27 vCPU-minutes."]}}